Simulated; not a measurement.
{"formula": "LiInTeS4", "space_group": "Imma", "property": "refractive index and optical absorption", "method": {"name": "r²SCAN by independent particles, moved to HSE06's gap, without excitons, local fields, phonons or spin–orbit coupling", "program": "dft", "known_error": "In our tests on 54 crystals with direct gaps over 1.2 eV, it missed the refractive index measured below the gap by 3% on average, while Abbe numbers were about a quarter too high, and absorption near the edge was often only half the measured."}, "notes": ["If p, d or f levels of Te form a band edge, spin–orbit coupling mixes them, which can brighten a weak or forbidden transition, though not one that parity forbids, and can shrink the spread between polarisations.", "The onsets share the error of HSE06's gap. In our tests on 150 semiconductors to which it gave 1 to 4 eV, HSE06 missed the measured gap by 0.3 eV on average, and was up to about 1 eV too narrow in ionic ones.", "Coordinates of k are in the reciprocal axes of the conventional cell."], "caution": "Some of these results are doubtful; see the notes after them.", "structure": {"cell": {"a": 7.599, "b": 7.692, "c": 10.993}, "sites": [["Li", "4e", 0, 0.25, 0.6373], ["In", "4c", 0.25, 0.25, 0.25], ["Te", "4a", 0, 0, 0], ["S", "8h", 0, 0.0169, 0.2431], ["S", "8i", 0.2457, 0.25, 0.0066]], "relaxed_in": "r²SCAN", "starting_structure": "a calculated one from the Alexandria database"}, "values": {"refractive_index_at_long_wavelengths": 3.03, "electronic_permittivity": 9.17, "refractive_index_at_589_nm": 3.67, "refractive_index_at_589_nm_by_polarisation": {"along a": 3.53, "along b": 3.93, "along c": 3.56}, "birefringence_at_long_wavelengths": 0.184, "birefringence_at_589_nm": 0.405, "abbe_number": null, "onset_of_direct_absorption_at_1_per_μm_eV": 1.84, "onset_above_band_gap_eV": 0.54, "onset_of_direct_absorption_at_10_per_μm_eV": 2.36, "direct_absorption_at_589_nm_per_μm": 4.8, "efficiency_of_an_ideal_solar_cell_0.5_μm_thick_by_direct_absorption_percent": 16.7}, "ground_state": {"method": "r²SCAN", "program": "dft", "energy_above_hull_meV_per_atom": 50, "magnetic_order": "none"}, "notes_on_the_results": {"notes": ["Every transition is moved up by 0.37 eV, which makes the least direct gap 1.80 eV, as in HSE06. The band gap in HSE06 is 1.30 eV, and without phonons nothing is absorbed between the two.", "The transition across r²SCAN's least direct gap, at the zone-boundary point k = (0.5, 0, 0.5), is weak: its Kane energy 2|p|²/m is 0.88 eV, as a mean over polarisations (1.2 along a, 0.00 along b and 1.4 along c). The first transition at that point whose mean Kane energy is 1 eV or more lies 0.64 eV higher.", "Some polarisation reaches 1 per μm at 1.82 eV, and at 2.11 eV all of them do, a spread of 0.29 eV. By axis, it is first reached at 1.82 eV along a, 2.11 eV along b and 1.82 eV along c.", "Up to 9 eV, the mean ε₂, smoothed by 0.1 eV, has peaks of 13 at 3.2 eV, 14 at 4.3 eV and 6.3 at 6.9 eV.", "Light of 589 nm lies above the direct gap, so the index there is the real part of a complex one, which we haven't tested and which can change fast with the wavelength. The mean index rises by 0.3750 from 656 to 486 nm, for an Abbe number of 7.1, which doesn't count, since the crystal absorbs at or near those wavelengths.", "Sunlight (AM1.5G) offers 35.9 mA/cm² above the band gap of 1.30 eV, of which a film 500 nm thick on a mirror, with no reflection at its front, absorbs 18.5 by direct transitions. With only the radiative loss of a perfect absorber with that gap, a film's efficiency would be 16.7%. With so indirect a gap a real film also absorbs with a phonon's help, as silicon does, and could be far more efficient.", "Spin–orbit coupling, which is left out, narrows the least direct gap by 0.06 eV, and may move the onsets by as much.", "The remaining notes are on the crystal's structure and ground state.", "Without spin–orbit coupling, a narrow gap in r²SCAN of a compound of Sb, Te, Hg or Tl can be too wide as well as too narrow."]}, "run_times": {"this_property": ["HSE06 single point with band energies (14 atoms, 48 k-points, bands at 4 k-points): 28 s on 16 vCPUs (Intel Xeon).", "r²SCAN single point with independent-particle optics (14 atoms, 72 k-points, 36-point k-mesh for the optics, 116 bands, k·p interpolation between the k-points): 70 s on 4 vCPUs (Intel Xeon).", "r²SCAN single point with independent-particle optics (14 atoms, 72 k-points, 1 k-point for the optics, 21 empty bands): 27 s on 4 vCPUs (Intel Xeon).", "Together these used 14 vCPU-minutes."]}}